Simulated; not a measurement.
{"formula": "Ag2GeTe2S", "space_group": "Cmc2_1", "property": "lattice thermal conductivity", "of": {"temperature_K": 300}, "method": {"name": "the phonons' Boltzmann equation by relaxation times, with three-phonon and isotope scattering, and wave-like tunnelling between branches, on forces from r²SCAN+rVV10", "program": "The DFT code and phono3py 4.13, with our own scripts for the force constants", "known_error": "In our tests near 300 K, some in PBEsol, crystals that were too anharmonic for this method or had imaginary modes came out at 0.3 to 4 times the measured value."}, "notes": ["Te and S are ordered here on sites with like surroundings, over which a real sample may mix them at random. The conductivity is the ordered model's. Scattering by disorder is left out, so the disordered alloy's may be several times lower, above all where it mixes unlike masses.", "Wavevectors q are in the reciprocal axes of the conventional cell.", "The values leave out spin–orbit coupling.", "The remaining notes are on the crystal's structure and ground state.", "r²SCAN+rVV10 puts Cu's and Ag's filled d levels too high, so such a compound's gap is typically 0.6 to 1.1 eV too narrow, and can close."], "caution": "Some of these results are doubtful; see the notes after them.", "structure": {"cell": {"a": 13.102, "b": 7.352, "c": 6.824}, "sites": [["Ag", "8b", 0.1386, 0.1679, 0], ["Ge", "4a", 0, 0.355, 0.4977], ["Te", "8b", 0.1633, 0.1932, 0.3988], ["S", "4a", 0, 0.3616, 0.8517]], "relaxed_in": "r²SCAN+rVV10", "starting_structure": "a calculated one from the Alexandria database"}, "values": {"conductivity_W_per_m_K": null}, "ground_state": {"method": "r²SCAN+rVV10", "program": "dft", "energy_above_hull_meV_per_atom": 59, "magnetic_order": "none"}, "notes_on_the_results": {"notes": ["The conductivity isn't settled, since the fitted force constants give imaginary phonons, among them one of 7i cm⁻¹ at q = (1/2, 1/2, 0) (in the Brillouin zone of Cmc2_1), with 58% of its kinetic energy on Ag and 34% on Te, which may be the fit's error or a real instability.", "With the imaginary modes simply left out, phono3py gives 0.27 W/(m K) at 300 K, as a mean over directions, with principal values from 0.24 to 0.31. That is by relaxation times and tunnelling, and without four-phonon scattering. It may be far off, and counts as no value. In our test in DFT, five real crystals with modes of up to 110i cm⁻¹ came out at 0.3 to 1.9 times their measured conductivities.", "Its harmonic spectrum, by frozen waves, leaves it unsettled whether any mode is imaginary. The lowest came out at 7i cm⁻¹ at q = (1/2, 1/2, 0)."]}, "run_times": {"this_property": ["Drawing of randomly displaced supercells: 1 s on 4 vCPUs (AMD EPYC).", "r²SCAN+rVV10 single point, 55 runs: from 31 s (36 atoms, 16 k-points) to 13 min (60 atoms, 16 k-points) on 4 vCPUs, summing to 2.8 h.", "r²SCAN+rVV10 single point, 13 runs: from 4 s (36 atoms, 24 k-points) to 5 s (60 atoms, 36 k-points) on one H100 GPU, summing to 52 s.", "r²SCAN+rVV10 single point, 54 runs: from 15 s (36 atoms, 24 k-points) to 66 s (60 atoms, 36 k-points) on 16 vCPUs, summing to 33 min.", "phono3py, harmonic phonons, after a fit of force constants to given forces (12 atoms, 810 q-points): 49 s on 16 vCPUs (Intel Xeon).", "phono3py, phonon Boltzmann transport by relaxation times with three-phonon scattering, after a fit of force constants to given forces (12 atoms, 810 q-points): 2.8 min on 16 vCPUs (AMD EPYC).", "Together these used 21 vCPU-hours and 52 s of an H100."]}}